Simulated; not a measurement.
{"formula": "LaScGa", "space_group": "Cmcm", "property": "orbital make-up of the electronic states", "method": {"name": "r²SCAN, with Löwdin's projections of the states", "program": "our DFT code", "known_error": "In our tests on 61 crystals, our DFT code and VASP agreed within 0.05 eV on a centre and 1 point on a share nine times in ten, but another choice of orbitals often changes a share by 10 to 60% of itself, and typically moves a centre by 0.1 eV, or by 0.3 for an early metal's d and 0.7 for a metal's p."}, "notes": ["Our DFT code projects the states on free atoms' orbitals, made orthogonal by Löwdin's method, and our own script averages over energy, so counts and shares are approximate.", "A shell's centre is the mean energy of the middle 80% of its filled states, over all its element's atoms, and its marks are the means around their 10% and 90% points. Its count includes its share of the bonds, so a formally empty shell has one too.", "Energies are from the Fermi level, and states are counted down to −12 eV, or −17 for La 5d, Sc 3d, Ga 4s and Ga 4p. A shell may have gaps between its marks, so its centre is a mean and needn't be a level. Weight in a distant band can pull a mark far out, and the centre too.", "Densities of states are of both spins, and are converged to about 5%, except beside narrow peaks and in dips. Those at the Fermi level are averaged over about 0.1 eV, so beside a steep edge they take in its tail.", "The rest of the states lies in shells that aren't named, such as most elements' outer s, or in no orbital, as between the atoms. Most metals' empty p shells aren't projected on, so their neighbours' counts and shares take in part of that weight.", "The d shells of La and Sc are wide enough to take in part of the neighbours' states, so their weight in the filled states and at the Fermi level can be too high.", "The f shell of La is empty in the free atom, so its count is mixed in from other states, and its weight in the filled states and at the Fermi level depends much on the projection.", "The remaining notes are on the crystal's structure and ground state.", "r²SCAN can give a metal moments that are too large, or that the real one lacks, and can choose the wrong order."], "caution": "The crystal's structure or ground state is in some doubt; see the notes after the results.", "values": {"filled_shells": {"La 5d": {"electrons_per_atom": 2.1, "centre_eV": -1.14, "lower_mark_eV": -4.3, "upper_mark_eV": -0.3}, "La 4f": {"electrons_per_atom": 0.1, "centre_eV": -0.76, "lower_mark_eV": -2.8, "upper_mark_eV": -0.2}, "Sc 3d": {"electrons_per_atom": 1.7, "centre_eV": -0.96, "lower_mark_eV": -3.9, "upper_mark_eV": -0.2}, "Ga 4s": {"electrons_per_atom": 1.3, "centre_eV": -5.79, "lower_mark_eV": -6.6, "upper_mark_eV": -4.0}, "Ga 4p": {"electrons_per_atom": 2.6, "centre_eV": -1.17, "lower_mark_eV": -2.8, "upper_mark_eV": -0.3}}, "states_at_the_fermi_level_per_eV_per_atom": 0.57, "mean_states_per_eV_per_atom_in_ranges_from_the_fermi_level": {"−1.5 to 0 eV": 1.07, "−0.3 to 0 eV": 0.94, "0 to 0.3 eV": 0.49, "0 to 1.5 eV": 1.08}, "shares_at_the_fermi_level_percent": {"La 5d": 35, "Sc 3d": 29, "Ga 4p": 25, "La 4f": 3, "Ga 4s": 1, "the rest": 7}, "states_at_the_fermi_level_per_eV_per_atom_of_its_element": {"La 5d": 0.6, "La 4f": 0.059, "Sc 3d": 0.49, "Ga 4s": 0.009, "Ga 4p": 0.42}}, "structure": {"cell": {"a": 4.214, "b": 11.859, "c": 6.534}, "sites": [["La", "4c", 0, 0.2898, 0.25], ["Sc", "4a", 0, 0, 0], ["Ga", "4c", 0, 0.5884, 0.25]], "relaxed_in": "r²SCAN", "starting_structure": "a calculated one from the Alexandria database"}, "ground_state": {"method": "r²SCAN", "program": "our DFT code", "energy_above_hull_meV_per_atom": 64, "magnetic_order": "ferromagnetic", "kind_of_order_is_decided_in_this_method": false}, "notes_on_the_results": {"notes": ["Within 1.5 eV of the Fermi level the density of states, per eV and atom and averaged over about 0.1 eV, is highest (1.93) at −0.45 eV. It stays above half of that from −0.88 to −0.18 eV. Within 1.5 eV of the Fermi level it is lowest (0.49) at +0.15 eV.", "The remaining notes are on the crystal's structure and ground state.", "The crystal lies 64 meV per atom above another structure of this formula, one from Alexandria in space group P4/nmm.", "The magnetic order is undecided, since the lowest states are too close to rank with confidence."]}, "run_times": {"this_property": ["Our DFT code, r²SCAN single point with density of states (6 atoms, 486 k-points, 2,890-point k-mesh for the density of states, spin-polarised): 74 s on 16 vCPUs (Intel Xeon)."]}}